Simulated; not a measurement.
{"formula": "Ba2Pd4In3Sb", "space_group": "P-4m2", "property": "electric field gradients and quadrupole couplings", "method": {"name": "r²SCAN", "program": "our DFT code", "known_error": "In our tests on 74 crystals, 83 quadrupole couplings of various elements lay typically 10% from the measured ones, and within 25% four times in five, though small ones can be far off."}, "notes": ["The gradients are for atoms at rest. Vzz is the tensor's principal value of largest size. A coupling is the size of eQVzz/h, for the isotope's tabulated quadrupole moment Q (Stone, IAEA, INDC(NDS)-0833, 2021). A site's number counts its element's sites in the structure's order.", "Spin–orbit coupling is left out, which can move the gradients at and beside In and Sb. In our tests it moved some heavy elements' by next to nothing, and Bi's in Bi₂Se₃ by over half."], "caution": "Some of these results are doubtful; see the notes after them.", "values": {"sites": {"Ba": {"Vzz_1e21_V_per_m2": 0.74, "asymmetry": 0.03, "isotope": "137Ba", "quadrupole_coupling_size_MHz": 4.23, "highest_NQR_line_MHz": 2.11}, "Pd1": {"Vzz_1e21_V_per_m2": 7.53, "asymmetry": 0.0, "isotope": "105Pd", "quadrupole_coupling_size_MHz": 120, "highest_NQR_line_MHz": 36.0}, "Pd2": {"Vzz_1e21_V_per_m2": 7.72, "asymmetry": 0.0, "isotope": "105Pd", "quadrupole_coupling_size_MHz": 123, "highest_NQR_line_MHz": 37.0}, "Pd3": {"Vzz_1e21_V_per_m2": 6.35, "asymmetry": 0.0, "isotope": "105Pd", "quadrupole_coupling_size_MHz": 101, "highest_NQR_line_MHz": 30.4}, "In1": {"Vzz_1e21_V_per_m2": -3.11, "asymmetry": 0.0, "isotope": "115In", "quadrupole_coupling_size_MHz": 58.1, "highest_NQR_line_MHz": 9.68}, "In2": {"Vzz_1e21_V_per_m2": -5.07, "asymmetry": 0.13, "isotope": "115In", "quadrupole_coupling_size_MHz": 94.6, "highest_NQR_line_MHz": 15.7}, "Sb": {"Vzz_1e21_V_per_m2": -14.4, "asymmetry": 0.0, "Vzz_axis": "along c", "isotope": "121Sb", "quadrupole_coupling_size_MHz": 189, "highest_NQR_line_MHz": 56.7}}}, "structure": {"cell": {"a": 4.838, "c": 10.556}, "sites": [["Ba", "2g", 0, 0.5, 0.2422], ["Pd", "1a", 0, 0, 0], ["Pd", "1b", 0.5, 0.5, 0], ["Pd", "2g", 0, 0.5, 0.6226], ["In", "1c", 0.5, 0.5, 0.5], ["In", "2g", 0, 0.5, 0.8829], ["Sb", "1d", 0, 0, 0.5]], "relaxed_in": "r²SCAN", "starting_structure": "a calculated one from the Alexandria database"}, "ground_state": {"method": "r²SCAN", "program": "our DFT code", "energy_above_hull_meV_per_atom": 79, "magnetic_order": "none"}, "notes_on_the_results": {"notes": ["By Löwdin's projections, Sb's p orbital along the axis of Vzz holds 1.23 electrons, and the two across it 1.08 each on average. These counts move charge from anions to cations, so they compare only between sites with like neighbours, and to about 0.03 electron. In our tests an imbalance of under 0.2 electron followed the gradient poorly.", "The gradient at Pd1, Pd2 and Pd3 is what is left of large parts that cancel. In our repeats of gradients over 0.3 × 10²¹ V/m² that passed our other checks, our DFT code's and VASP's sizes differed by over a quarter at 3 of 36 sites of Pd and 12 of 55 of Pt.", "At Ba, Pd1, Pd2, Pd3, In1 and In2, a coarser mesh of k-points may change the gradient by up to a quarter, or by 0.04 × 10²¹ V/m² where it is small."]}, "run_times": {"this_property": ["Our DFT code, r²SCAN single point with electric field gradients, 2 runs (10 atoms): 19 s (768 k-points) and 27 s (1,620 k-points) on 16 vCPUs (AMD EPYC).", "Our DFT code, r²SCAN single point (10 atoms, 384 k-points): 56 s on 4 vCPUs (AMD EPYC).", "Together these used 16 vCPU-minutes."]}}